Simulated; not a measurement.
{"series": "Mn clusters on Si(111), with one CH₃ on each top Si atom", "what_changes": "the number of atoms", "about": "These values are gathered from the members' own records, and the series may have further members that aren't given here. A pair of members is compared in the methods that have both. The methods disagree on it if two put it in opposite orders, each by more than any stated margin, and it's otherwise too close to tell if one is within that margin. Signs are counted likewise. A percentage is null where the mean size is within the margin. Agreement between methods doesn't show that they're right.", "quantities": [{"quantity": "binding of the last atom, against a lone adatom, in eV", "methods_and_checks": ["Slab DFT in our DFT code, on the lowest flat and heaped clusters that a search with learned potentials and DFT found. Each semilocal method relaxed those, and any hybrid's or VASP's values are single points. A positive binding is a gain. One that breaks or much stretches a bond of the slab counts as reacted, and is used only where no other was found, or where most clusters react. A cluster is heaped if an atom sits on top of others, or stands over 1.2 Å above one and clearly further from the slab, so an upright one counts. Any other is called flat, and can be tilted, puckered or even three-dimensional. Either may be a saddle. This method missed our own marks against measurements. In r²SCAN+rVV10, dimers' binding on metals had a median error of 47% (0.09 eV; always guessing the measured median gives 34%), too strong in 6 of 14, with the right sign in 10 of 11 changes over 0.1 eV. Lone atoms' binding, nearly all on metals, had a median error of 26% (0.53 eV; always guessing the measured median gives 15%), too strong in 21 of 26, with the right sign in 48 of 62 changes over 0.1 eV. Whether the flat cluster of six is the lower gave the observed wetting in 50 of 59 pairs, and wrongly said 'wets' in 9 and 'does not wet' in 0, while guessing that metals alone are wetted gets 50. No nitride, silica or passivated face was among these. The search can miss a form's lowest cluster, and the slab, its mesh or a sheet's cell can be too small. A search of twice the effort from another seed, on 25 random pairs whose surface mostly stays intact, ended over 0.1 eV lower for 8 of 129 structures and as much higher for 1 (by at most 1.2 eV, or 11% of that one's binding against free atoms). It found 6 forms that the first hadn't, and missed 3. With a denser mesh (and a metal one layer thicker) or a wider sheet, the binding per atom of 12 clusters of four against free atoms moved by at most 0.09 eV (2%). Heaped less flat moved by at most 0.11 eV (10% of its mean size), but for one case whose new search missed the lowest heap, by 2.0 eV."], "members": [{"member": "2 atoms", "note": "Its flat form's atoms differ in height by 0.9 Å, so that form isn't a level layer. The cluster that the energies use lies wholly beneath the slab's top layer, so they say nothing of how the metal binds to this surface or wets it. A cluster on top may be only metastable, and bindings can't be compared between metals here. Its own record lists doubts.", "r²SCAN+rVV10": 0.34, "PBEsol": 0.37, "rev-vdW-DF2": 0.42, "HSE06+D3(BJ)": 0.28}, {"member": "3 atoms", "note": "Its flat form's atoms differ in height by 1.0 Å, so that form isn't a level layer. The cluster that the energies use lies wholly beneath the slab's top layer, so they say nothing of how the metal binds to this surface or wets it. A reacted structure lies 0.7 eV lower in r²SCAN+rVV10. A cluster on top may be only metastable, and bindings can't be compared between metals here. Its own record lists doubts.", "r²SCAN+rVV10": 0.49, "PBEsol": 0.66, "rev-vdW-DF2": 0.56}, {"member": "4 atoms", "note": "Its flat form's atoms differ in height by 1.0 Å, so that form isn't a level layer. The cluster that the energies use lies wholly beneath the slab's top layer, so they say nothing of how the metal binds to this surface or wets it. A reacted structure lies 0.6 eV lower in r²SCAN+rVV10. A cluster on top may be only metastable, and bindings can't be compared between metals here. Its own record lists doubts.", "r²SCAN+rVV10": 0.65, "PBEsol": 1.06, "rev-vdW-DF2": 1.16}, {"member": "5 atoms", "note": "Its flat form's atoms differ in height by 1.7 Å, so that form isn't a level layer. The cluster that the energies use lies wholly beneath the slab's top layer, so they say nothing of how the metal binds to this surface or wets it. A reacted structure lies 0.4 eV lower in r²SCAN+rVV10. A cluster on top may be only metastable, and bindings can't be compared between metals here. Its own record lists doubts.", "r²SCAN+rVV10": 0.36, "PBEsol": 1.1, "rev-vdW-DF2": 1.15}, {"member": "6 atoms", "note": "Its flat form's atoms differ in height by 1.8 Å, so that form isn't a level layer. The cluster that the energies use lies wholly beneath the slab's top layer, so they say nothing of how the metal binds to this surface or wets it. A cluster on top may be only metastable, and bindings can't be compared between metals here. Its own record lists doubts.", "r²SCAN+rVV10": 0.8, "PBEsol": 0.92, "rev-vdW-DF2": 0.85}], "agreement": {"margin": 0.05, "all methods": {"on_each_member's_sign": {"agree": 5, "disagree": 0}, "on_each_pair's_order": {"agree": 5, "disagree": 3, "too_close_to_tell": 2}}, "PBEsol against r²SCAN+rVV10": {"on_each_member's_sign": {"agree": 5, "disagree": 0}, "on_each_pair's_order": {"agree": 5, "disagree": 3, "too_close_to_tell": 2}, "mean_difference": 0.294, "mean_absolute_difference_as_percent_of_the_mean_size": 55.7, "mean_absolute_difference_in_changes_between_members_as_percent_of_their_mean_size": 141.3}, "rev-vdW-DF2 against r²SCAN+rVV10": {"on_each_member's_sign": {"agree": 5, "disagree": 0}, "on_each_pair's_order": {"agree": 5, "disagree": 3, "too_close_to_tell": 2}, "mean_difference": 0.3, "mean_absolute_difference_as_percent_of_the_mean_size": 56.8, "mean_absolute_difference_in_changes_between_members_as_percent_of_their_mean_size": 158.7}}}]}